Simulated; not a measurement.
{"formula": "C20H16Cl6N4O4", "space_group": "P-1", "property": "Bader charges", "method": {"name": "r²SCAN+rVV10, with Bader's analysis of the density", "program": "our DFT code", "known_error": "In our tests on over 100 crystals, our DFT code's and VASP's mean charges of an element differed by 0.01 e in the median, and by about 0.3 e at most, in perchlorates, where our DFT code's match a calculation with all the electrons."}, "notes": ["Sites are numbered by element in the order of the structure's list, and are given only where an element's atoms differ by 0.05 e or more.", "A Bader charge is not an oxidation state: in a salt it's usually smaller, and in an alloy it also counts how the atoms share the space.", "Our own script averages the atoms' charges, and gives any maximum of the density on a bond between two like atoms of a non-metal or metalloid to those atoms."], "caution": "The crystal's structure or ground state is in some doubt; see the notes after the results.", "values": {"mean_charges_e": {"C": 0.38, "H": 0.19, "O": -1.21, "N": -1.08, "Cl": -0.26}, "charges_of_unlike_sites_e": {"C1": 0.01, "C2": 0.91, "C3": 0.96, "C4": 0.18, "C5": 0.51, "C6": 0.49, "C7": 0.02, "C8": 0.02, "C9": 0.0, "C10": 0.69, "H1": 0.16, "H2": 0.57, "H3": 0.14, "H4": 0.16, "H5": 0.16, "H6": 0.12, "H7": 0.13, "H8": 0.12, "N1": -1.38, "N2": -0.79}, "mean_basin_volumes_Å3": {"C": 9.0, "H": 5.3, "O": 16.5, "N": 13.6, "Cl": 30.7}}, "structure": {"cell": {"a": 7.308, "b": 8.827, "c": 9.275, "alpha": 98.99, "beta": 95.16, "gamma": 102.04}, "sites": [["C", "2i", 0.0328, 0.017, 0.1566], ["C", "2i", 0.048, 0.872, 0.9028], ["C", "2i", 0.0807, 0.8874, 0.0715], ["C", "2i", 0.23, 0.7124, 0.4764], ["C", "2i", 0.2389, 0.4452, 0.7767], ["C", "2i", 0.2543, 0.4749, 0.0335], ["C", "2i", 0.3057, 0.3098, 0.769], ["C", "2i", 0.3222, 0.341, 0.0335], ["C", "2i", 0.3499, 0.2559, 0.8992], ["C", "2i", 0.4234, 0.115, 0.8926], ["H", "2i", 0.1331, 0.7218, 0.558], ["H", "2i", 0.1688, 0.6304, 0.9055], ["H", "2i", 0.2032, 0.4946, 0.6813], ["H", "2i", 0.2015, 0.7697, 0.3838], ["H", "2i", 0.2294, 0.5474, 0.1314], ["H", "2i", 0.3249, 0.2475, 0.6633], ["H", "2i", 0.3547, 0.3015, 0.1357], ["H", "2i", 0.4398, 0.051, 0.7856], ["O", "2i", 0.0969, 0.7605, 0.8275], ["O", "2i", 0.1435, 0.7832, 0.121], ["N", "2i", 0.2161, 0.5242, 0.9068], ["N", "2i", 0.4671, 0.0676, 0.0129], ["Cl", "2i", 0.066, 0.0354, 0.3466], ["Cl", "2i", 0.2064, 0.508, 0.4046], ["Cl", "2i", 0.4615, 0.8013, 0.5653]], "relaxed_in": "r²SCAN+rVV10", "starting_structure": "a measured one from the Crystallography Open Database"}, "ground_state": {"method": "r²SCAN+rVV10", "program": "our DFT code", "energy_above_hull_meV_per_atom": 335, "magnetic_order": "none"}, "notes_on_the_results": {"notes": ["The remaining notes are on the crystal's structure and ground state.", "In our tests on crystals of molecules, so narrow a gap in r²SCAN+rVV10 was typically 25 to 40% narrower than HSE06's, which may itself be too narrow."]}, "run_times": {"this_property": ["Our DFT code, r²SCAN+rVV10 single point with Bader charges (50 atoms, 75 k-points): 30 s on 16 vCPUs (AMD EPYC)."]}}